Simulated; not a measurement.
{"formula": "Sr2CaUO6", "space_group": "P2_1/c", "property": "infrared spectrum", "method": {"name": "r²SCAN, from the harmonic vibrations at Γ and the Born charges", "program": "dft", "known_error": "In our tests of r²SCAN on 200 measured infrared and Raman lines of 41 crystals, half of the frequencies were within 1.6% and nine in ten within 7%, soft ones worst, but no intensity was compared with a measurement."}, "notes": ["By symmetry, the optical modes are 12Ag + 12Bg, seen in Raman spectra alone; and 17Au + 16Bu, seen in infrared spectra alone.", "Only a few kinds of bond are examined in naming a mode's motion, so it may also stretch others.", "The lines are at their harmonic, transverse frequencies. Stability away from Γ wasn't calculated. Intensities are areas, averaged over directions and for a mole of the formula as it's written. A relative one has the largest as 100, and is null where symmetry forbids the line. Brackets give the direction of the field that is absorbed. Only the main shares of the kinetic energy are given.", "In our test on UO₂F₂, two programs' U–O stretches differed by 5 to 7%.", "The values leave out spin–orbit coupling.", "The remaining notes are on the crystal's structure and ground state.", "Where empty 5f levels set the gap, that in r²SCAN can be far narrower than a hybrid functional's, and we haven't tested it against measurement.", "With spin–orbit coupling a gap in r²SCAN is usually too narrow, so it needn't be nearer the real one than the gap without."], "caution": "Some of these results are doubtful; see the notes after them.", "values": {"infrared_active_lines": 33, "strongest_line_cm-1": 505, "its_intensity_km_per_mol": 1433, "total_intensity_km_per_mol": 7651, "highest_polar_longitudinal_frequency_cm-1": 668, "lines": [{"frequency_cm-1": 70, "symmetry": "Au (∥ b)", "relative_intensity": 0, "raman_active": false, "kinetic_energy": "U 50%, Sr 32%, O 18%", "motion": "shifts UO₆ groups"}, {"frequency_cm-1": 81, "symmetry": "Bu (⊥ b)", "relative_intensity": 4, "raman_active": false, "kinetic_energy": "U 55%, Sr 22%, O 22%", "motion": "shifts UO₆ groups"}, {"frequency_cm-1": 98, "symmetry": "Ag", "relative_intensity": null, "raman_active": true, "kinetic_energy": "Sr 52%, O 48%"}, {"frequency_cm-1": 106, "symmetry": "Ag", "relative_intensity": null, "raman_active": true, "kinetic_energy": "Sr 76%, O 24%"}, {"frequency_cm-1": 106, "symmetry": "Au (∥ b)", "relative_intensity": 0, "raman_active": false, "kinetic_energy": "Sr 90%"}, {"frequency_cm-1": 108, "symmetry": "Bg", "relative_intensity": null, "raman_active": true, "kinetic_energy": "Sr 64%, O 36%"}, {"frequency_cm-1": 116, "symmetry": "Ag", "relative_intensity": null, "raman_active": true, "kinetic_energy": "Sr 97%"}, {"frequency_cm-1": 118, "symmetry": "Bu (⊥ b)", "relative_intensity": 8, "raman_active": false, "kinetic_energy": "Sr 74%, O 15%"}, {"frequency_cm-1": 118, "symmetry": "Au (∥ b)", "relative_intensity": 0, "raman_active": false, "kinetic_energy": "U 74%", "motion": "shifts UO₆ groups"}, {"frequency_cm-1": 123, "symmetry": "Bg", "relative_intensity": null, "raman_active": true, "kinetic_energy": "Sr 95%"}, {"frequency_cm-1": 128, "symmetry": "Bu (⊥ b)", "relative_intensity": 8, "raman_active": false, "kinetic_energy": "Sr 47%, U 35%"}, {"frequency_cm-1": 133, "symmetry": "Au (∥ b)", "relative_intensity": 3, "raman_active": false, "kinetic_energy": "Sr 47%, U 26%"}, {"frequency_cm-1": 145, "symmetry": "Bu (⊥ b)", "relative_intensity": 15, "raman_active": false, "kinetic_energy": "Sr 56%, O 21%, U 18%"}, {"frequency_cm-1": 145, "symmetry": "Bg", "relative_intensity": null, "raman_active": true, "kinetic_energy": "Sr 76%, O 24%"}, {"frequency_cm-1": 153, "symmetry": "Au (∥ b)", "relative_intensity": 10, "raman_active": false, "kinetic_energy": "Sr 64%, U 23%"}, {"frequency_cm-1": 156, "symmetry": "Bg", "relative_intensity": null, "raman_active": true, "kinetic_energy": "O 60%, Sr 40%", "motion": "turns UO₆ groups"}, {"frequency_cm-1": 183, "symmetry": "Ag", "relative_intensity": null, "raman_active": true, "kinetic_energy": "Sr 53%, O 47%"}, {"frequency_cm-1": 192, "symmetry": "Bg", "relative_intensity": null, "raman_active": true, "kinetic_energy": "O 91%", "motion": "turns UO₆ groups"}, {"frequency_cm-1": 202, "symmetry": "Au (∥ b)", "relative_intensity": 3, "raman_active": false, "kinetic_energy": "Ca 68%, O 26%"}, {"frequency_cm-1": 209, "symmetry": "Ag", "relative_intensity": null, "raman_active": true, "kinetic_energy": "O 85%", "motion": "turns UO₆ groups"}, {"frequency_cm-1": 210, "symmetry": "Au (∥ b)", "relative_intensity": 0, "raman_active": false, "kinetic_energy": "O 86%", "motion": "bends UO₆ groups"}, {"frequency_cm-1": 228, "symmetry": "Bu (⊥ b)", "relative_intensity": 8, "raman_active": false, "kinetic_energy": "Ca 74%"}, {"frequency_cm-1": 232, "symmetry": "Au (∥ b)", "relative_intensity": 1, "raman_active": false, "kinetic_energy": "O 76%, Ca 16%", "motion": "bends UO₆ groups"}, {"frequency_cm-1": 237, "symmetry": "Bu (⊥ b)", "relative_intensity": 8, "raman_active": false, "kinetic_energy": "O 46%, Ca 33%"}, {"frequency_cm-1": 241, "symmetry": "Bu (⊥ b)", "relative_intensity": 20, "raman_active": false, "kinetic_energy": "Ca 50%, O 44%"}, {"frequency_cm-1": 244, "symmetry": "Bu (⊥ b)", "relative_intensity": 2, "raman_active": false, "kinetic_energy": "O 61%, U 25%", "motion": "bends UO₆ groups"}, {"frequency_cm-1": 249, "symmetry": "Au (∥ b)", "relative_intensity": 0, "raman_active": false, "kinetic_energy": "Ca 67%, O 18%"}, {"frequency_cm-1": 251, "symmetry": "Bg", "relative_intensity": null, "raman_active": true, "kinetic_energy": "O 89%", "motion": "turns UO₆ groups"}, {"frequency_cm-1": 253, "symmetry": "Bu (⊥ b)", "relative_intensity": 5, "raman_active": false, "kinetic_energy": "O 46%, Ca 41%"}, {"frequency_cm-1": 256, "symmetry": "Au (∥ b)", "relative_intensity": 5, "raman_active": false, "kinetic_energy": "Ca 48%, O 33%"}, {"frequency_cm-1": 259, "symmetry": "Ag", "relative_intensity": null, "raman_active": true, "kinetic_energy": "O 96%", "motion": "turns UO₆ groups"}, {"frequency_cm-1": 289, "symmetry": "Au (∥ b)", "relative_intensity": 28, "raman_active": false, "kinetic_energy": "O 69%, Ca 20%", "motion": "bends UO₆ groups"}, {"frequency_cm-1": 304, "symmetry": "Ag", "relative_intensity": null, "raman_active": true, "kinetic_energy": "O 98%", "motion": "bends UO₆ groups"}, {"frequency_cm-1": 307, "symmetry": "Au (∥ b)", "relative_intensity": 12, "raman_active": false, "kinetic_energy": "O 82%, Ca 15%", "motion": "bends UO₆ groups"}, {"frequency_cm-1": 311, "symmetry": "Bu (⊥ b)", "relative_intensity": 2, "raman_active": false, "kinetic_energy": "O 52%, Ca 40%", "motion": "bends UO₆ groups"}, {"frequency_cm-1": 319, "symmetry": "Bg", "relative_intensity": null, "raman_active": true, "kinetic_energy": "O 98%", "motion": "bends UO₆ groups"}, {"frequency_cm-1": 328, "symmetry": "Bu (⊥ b)", "relative_intensity": 27, "raman_active": false, "kinetic_energy": "O 83%", "motion": "bends UO₆ groups"}, {"frequency_cm-1": 338, "symmetry": "Bu (⊥ b)", "relative_intensity": 38, "raman_active": false, "kinetic_energy": "O 85%", "motion": "bends UO₆ groups"}, {"frequency_cm-1": 349, "symmetry": "Au (∥ b)", "relative_intensity": 1, "raman_active": false, "kinetic_energy": "O 82%", "motion": "bends UO₆ groups"}, {"frequency_cm-1": 354, "symmetry": "Bu (⊥ b)", "relative_intensity": 4, "raman_active": false, "kinetic_energy": "O 96%", "motion": "bends UO₆ groups"}, {"frequency_cm-1": 361, "symmetry": "Bg", "relative_intensity": null, "raman_active": true, "kinetic_energy": "O 99%", "motion": "bends UO₆ groups"}, {"frequency_cm-1": 363, "symmetry": "Ag", "relative_intensity": null, "raman_active": true, "kinetic_energy": "O 100%", "motion": "bends UO₆ groups"}, {"frequency_cm-1": 364, "symmetry": "Ag", "relative_intensity": null, "raman_active": true, "kinetic_energy": "O 100%", "motion": "bends UO₆ groups"}, {"frequency_cm-1": 370, "symmetry": "Au (∥ b)", "relative_intensity": 2, "raman_active": false, "kinetic_energy": "O 84%", "motion": "bends UO₆ groups"}, {"frequency_cm-1": 396, "symmetry": "Bg", "relative_intensity": null, "raman_active": true, "kinetic_energy": "O 100%", "motion": "bends UO₆ groups"}, {"frequency_cm-1": 422, "symmetry": "Ag", "relative_intensity": null, "raman_active": true, "kinetic_energy": "O 100%", "motion": "stretches U–O antisymmetrically"}, {"frequency_cm-1": 431, "symmetry": "Ag", "relative_intensity": null, "raman_active": true, "kinetic_energy": "O 99%", "motion": "stretches U–O antisymmetrically"}, {"frequency_cm-1": 447, "symmetry": "Bg", "relative_intensity": null, "raman_active": true, "kinetic_energy": "O 100%", "motion": "stretches U–O antisymmetrically"}, {"frequency_cm-1": 503, "symmetry": "Bu (⊥ b)", "relative_intensity": 54, "raman_active": false, "kinetic_energy": "O 92%", "motion": "stretches U–O antisymmetrically"}, {"frequency_cm-1": 505, "symmetry": "Au (∥ b)", "relative_intensity": 100, "raman_active": false, "kinetic_energy": "O 91%", "motion": "stretches U–O antisymmetrically"}, {"frequency_cm-1": 512, "symmetry": "Bu (⊥ b)", "relative_intensity": 92, "raman_active": false, "kinetic_energy": "O 92%", "motion": "stretches U–O antisymmetrically"}, {"frequency_cm-1": 533, "symmetry": "Au (∥ b)", "relative_intensity": 12, "raman_active": false, "kinetic_energy": "O 90%", "motion": "stretches U–O antisymmetrically"}, {"frequency_cm-1": 535, "symmetry": "Bu (⊥ b)", "relative_intensity": 60, "raman_active": false, "kinetic_energy": "O 91%", "motion": "stretches U–O antisymmetrically"}, {"frequency_cm-1": 562, "symmetry": "Au (∥ b)", "relative_intensity": 0, "raman_active": false, "kinetic_energy": "O 89%", "motion": "stretches U–O antisymmetrically"}, {"frequency_cm-1": 579, "symmetry": "Bg", "relative_intensity": null, "raman_active": true, "kinetic_energy": "O 98%", "motion": "stretches U–O antisymmetrically"}, {"frequency_cm-1": 718, "symmetry": "Bg", "relative_intensity": null, "raman_active": true, "kinetic_energy": "O 100%", "motion": "stretches U–O symmetrically"}, {"frequency_cm-1": 722, "symmetry": "Ag", "relative_intensity": null, "raman_active": true, "kinetic_energy": "O 100%", "motion": "stretches U–O symmetrically"}]}, "structure": {"cell": {"a": 5.929, "b": 6.087, "c": 10.301, "beta": 124.89}, "sites": [["Sr", "4e", 0.2343, 0.0482, 0.7475], ["Ca", "2a", 0, 0, 0], ["U", "2d", 0.5, 0, 0.5], ["O", "4e", 0.1678, 0.1888, 0.4509], ["O", "4e", 0.2523, 0.72, 0.4393], ["O", "4e", 0.3688, 0.0425, 0.2655]], "relaxed_in": "r²SCAN", "starting_structure": "a calculated one from the Materials Project"}, "ground_state": {"method": "r²SCAN", "program": "dft", "energy_above_hull_meV_per_atom": 0, "magnetic_order": "none"}, "notes_on_the_results": {"notes": ["The second strongest line, at 512 cm⁻¹, is 92% as strong as the strongest, so a small error could make them change places.", "The Born charges, as means over directions and each element's atoms, are 2.47 for Sr, 2.87 for Ca, 5.20 for U and −2.17 for O. A line's dipole needn't follow from the mean Born charges, since their principal values run from −3.69 to −1.30 for O."]}, "run_times": {"this_property": ["r²SCAN DFPT Γ-point phonons, permittivity and Born charges with their ground state (20 atoms, 60 k-points, 96-point k-mesh for the field's response in a reduced basis): 15 min on 16 vCPUs (AMD EPYC)."]}}